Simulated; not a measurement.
{"title": "Al dissolved in ZrSi₂", "series": ["Al in silicides, between the sites", "Al in silicides, on a metal's site", "Al in silicides, on a non-metal's site", "Guests in ZrSi₂, between the sites", "Guests in ZrSi₂, on the Si site", "Guests in ZrSi₂, on the Zr site"], "method": "Plane-wave PAW DFT in our DFT code, in a neutral periodic cell of the ideal crystal, of fixed size, at 0 K, with no zero-point energy or spin–orbit coupling. The learned potential PET-MAD-S 1.6 proposed starting structures, and gives none of the values. r²SCAN relaxed them with quicker settings: a 2×2×2 k-mesh, a smearing of 0.2 eV, coarser grids, larger cores for a host's late metals, and plane waves that fade out around 390 eV. r²SCAN's energies are single points at those structures, on a 5×5×5 mesh (interpolated from a coarser one) with that cutoff at 390 eV and a search for lower electronic and magnetic states, and are extrapolated from a smearing of 0.1 eV to none. PBEsol, RPBE and optB86b-vdW gave single points on the coarse mesh, with spin only where r²SCAN has moments and with those structures stretched to each one's own lattice, and take r²SCAN's correction for the mesh.", "definitions": "A solution energy is that of putting one guest atom in the crystal, and is positive where that costs energy. The guest comes from face-centred cubic Al. A removed host atom goes to a reservoir at either of two limits. Each is where the host meets that pure element (hexagonal close-packed Zr; diamond-cubic Si) or, if that comes first, where the other element's vacancies cost nothing. Each method has its own limits, which are named as in r²SCAN. These are outer bounds, which ignore antisites, the host's other compounds and any that the guest would form. A relaxation volume is by how much the defect would swell the crystal at a fixed shape (which the bulk modulus also assumes), from the cell's pressure. The strain energy is roughly what that swelling would take off the solution energy, and hasn't been taken off. A route's highest saddle includes the making of any vacancy, and so is its activation energy in equilibrium, along its easiest direction. Routes and sites that aren't listed aren't compared, and may be lower.", "known_errors": "These solution energies haven't been checked against measurements. Interstitials' barriers in compounds haven't been checked against measurements. In compounds, activation energies were on average 51% off the measured ones, and 9 of 10 were too high. That misses our mark for the values. In tests, a final mesh 1.6 times as dense moved 9 solution energies by 0.03 eV on average (0.9% of their size, and 0.06 eV at most). Cells of twice the size moved 15 solution energies by 0.05 eV on average (1.4% of their size, and 0.19 eV at most). VASP in our DFT code's place moved 9 solution energies by 0.01 eV on average (0.3% of their size, and 0.03 eV at most).", "host": {"name": "ZrSi₂", "structure": "ZrSi₂ type (C49)", "space_group": "Cmcm (63)", "r²SCAN lattice constants, Å": [3.688, 14.868, 3.666], "r²SCAN bulk modulus, GPa": 133, "supercell": "120 sites, at least 13.93 Å from their images", "formation energy, eV per atom": {"r²SCAN": -0.66, "PBEsol": -0.76, "RPBE": -0.63, "optB86b-vdW": -0.67}, "r²SCAN mean Bader charges, e": {"Zr": 1.44, "Si": -0.72}, "r²SCAN chemical potentials, in eV from the pure elements'": {"Zr-rich (where Si vacancies cost nothing)": {"Zr": -0.4, "Si": -0.79}, "Si-rich": {"Zr": -1.99, "Si": 0.0}}}, "sites": {"on the Zr site": {"solution energy, eV": {"against pure Zr": {"r²SCAN": 4.08, "PBEsol": 3.92, "RPBE": 3.7, "optB86b-vdW": 3.83}, "Zr-rich (where Si vacancies cost nothing)": {"r²SCAN": 3.67, "PBEsol": 3.92, "RPBE": 3.48, "optB86b-vdW": 3.83}, "Si-rich": {"r²SCAN": 2.09, "PBEsol": 1.64, "RPBE": 1.82, "optB86b-vdW": 1.82}}, "agreement": "r²SCAN, PBEsol, RPBE and optB86b-vdW put its value against pure Zr from 3.70 to 4.08 eV, a spread of 9% of r²SCAN's value.", "in r²SCAN": {"guest's nearest atoms' distances, Å": {"Si": [2.62, 2.62, 2.63, 2.64, 2.75, 2.75, 2.76, 2.76, 3.2, 3.2]}, "guest's Bader charge, e": 1.78, "guest's Bader volume, Å³": 7.7, "guest's moment, μB": 0.0, "relaxation volume, Å³": -1.2, "those distances in the perfect crystal, Å": {"Si": [2.72, 2.72, 2.72, 2.72, 2.82, 2.82, 2.82, 2.82, 2.98, 2.98]}, "guest's distance from the site, Å": 0.3, "largest move of a host atom, Å": 0.08, "strain energy of the fixed cell, eV": 0.0, "atoms around the guest (x y z from it, Å)": "Si -1.86 -1.85 -0.01; Si 1.86 -1.85 -0.01; Si 0.00 -1.87 1.84; Si 0.00 -1.87 -1.86; Si -1.78 1.10 1.78; Si 1.78 1.10 1.78; Si 1.78 1.09 -1.80; Si -1.78 1.09 -1.80; Si 1.81 2.64 -0.01; Si -1.81 2.64 -0.01"}}, "on the Si site": {"solution energy, eV": {"against pure Si": {"r²SCAN": -0.11, "PBEsol": 0.07, "RPBE": -0.07, "optB86b-vdW": -0.06}, "Zr-rich (where Si vacancies cost nothing)": {"r²SCAN": -0.9, "PBEsol": -1.07, "RPBE": -0.9, "optB86b-vdW": -1.06}, "Si-rich": {"r²SCAN": -0.11, "PBEsol": 0.07, "RPBE": -0.07, "optB86b-vdW": -0.06}}, "agreement": "r²SCAN, PBEsol, RPBE and optB86b-vdW put its value against pure Si from -0.11 to 0.07 eV, a spread of 164% of r²SCAN's value, and differ on its sign.", "in r²SCAN": {"guest's nearest atoms' distances, Å": {"Si": [2.62, 2.62, 2.62, 2.62], "Zr": [2.87, 2.87, 2.87, 2.88]}, "guest's Bader charge, e": 0.9, "guest's Bader volume, Å³": 11.6, "guest's moment, μB": 0.0, "relaxation volume, Å³": 2.1, "those distances in the perfect crystal, Å": {"Si": [2.6, 2.6, 2.6, 2.6], "Zr": [2.82, 2.82, 2.82, 2.82]}, "guest's distance from the site, Å": 0.0, "largest move of a host atom, Å": 0.05, "strain energy of the fixed cell, eV": 0.0, "atoms around the guest (x y z from it, Å)": "Si -1.86 -0.01 -1.84; Si 1.86 -0.01 -1.84; Si 1.86 -0.01 1.84; Si -1.86 -0.01 1.85; Zr 1.89 2.17 0.00; Zr -1.89 2.17 0.00; Zr 0.00 -2.18 -1.88; Zr 0.00 -2.18 1.88; Si 0.00 2.90 -1.81; Si 0.00 2.90 1.82; Si 1.82 -2.90 0.00; Si -1.82 -2.90 0.00", "each Wyckoff site's energy over the lowest, with the quicker settings, eV": [["4c", 0.27], ["4c", 0.0]]}}, "added, as an interstitial": {"solution energy, eV": {"r²SCAN": 2.48, "PBEsol": 2.63, "RPBE": 2.47, "optB86b-vdW": 2.53}, "agreement": "r²SCAN, PBEsol, RPBE and optB86b-vdW put it from 2.47 to 2.63 eV, a spread of 6% of r²SCAN's value.", "in r²SCAN": {"form": "The guest lies off the sites, 2.03 Å from the nearest.", "guest's nearest atoms' distances, Å": {"Si": [2.35, 2.35, 2.36, 2.36, 2.36], "Zr": [2.89, 2.89, 2.89, 2.89, 2.93]}, "guest's Bader charge, e": 2.0, "guest's Bader volume, Å³": 5.0, "guest's moment, μB": 0.0, "relaxation volume, Å³": 18.7, "atoms around the guest (x y z from it, Å)": "Si 0.00 0.93 -2.16; Si 0.00 0.93 2.16; Si 0.00 -2.36 0.00; Si 2.17 0.93 0.00; Si -2.17 0.93 0.00; Zr 1.84 -1.26 -1.84; Zr -1.84 -1.26 -1.84; Zr 1.84 -1.26 1.84; Zr -1.84 -1.26 1.84; Zr 0.00 2.93 0.00", "strain energy of the fixed cell, eV": 0.07}}}, "compared": {"Zr-rich (where Si vacancies cost nothing)": {"lowest of these sites": {"r²SCAN": "Si site", "PBEsol": "Si site", "RPBE": "Si site", "optB86b-vdW": "Si site"}, "each route's highest saddle over the guest on its lowest site, eV": {"as an interstitial": {"r²SCAN": 4.82, "PBEsol": 5.08, "RPBE": 4.73, "optB86b-vdW": 5.05}, "by Si vacancies": {"r²SCAN": 1.43, "PBEsol": 1.29, "RPBE": 1.23, "optB86b-vdW": 1.22}}, "lowest of these routes": {"r²SCAN": "by Si vacancies", "PBEsol": "by Si vacancies", "RPBE": "by Si vacancies", "optB86b-vdW": "by Si vacancies"}}, "Si-rich": {"lowest of these sites": {"r²SCAN": "Si site", "PBEsol": "Si site", "RPBE": "Si site", "optB86b-vdW": "Si site"}, "each route's highest saddle over the guest on its lowest site, eV": {"as an interstitial": {"r²SCAN": 4.03, "PBEsol": 3.95, "RPBE": 3.9, "optB86b-vdW": 4.05}, "by Si vacancies": {"r²SCAN": 2.22, "PBEsol": 2.43, "RPBE": 2.06, "optB86b-vdW": 2.22}}, "lowest of these routes": {"r²SCAN": "by Si vacancies", "PBEsol": "by Si vacancies", "RPBE": "by Si vacancies", "optB86b-vdW": "by Si vacancies"}}}, "run_times": ["r²SCAN relaxation of the perfect supercell, in our DFT code (120 atoms): 83 s on 16 vCPUs (AMD EPYC).", "r²SCAN single points at the full cutoff, on the fine mesh with a search for lower electronic states, and on the coarse mesh, in our DFT code, 7 runs (120 to 121 atoms): 28 to 43 s each on one H100.", "single points in PBEsol, RPBE, optB86b-vdW, in our DFT code, 4 runs (120 to 121 atoms): 9 to 28 s each on one H100.", "relaxations of a reference crystal or molecule in each functional, in our DFT code, 8 runs (1 to 8 atoms): 5 to 55 s each on 8 vCPUs (AMD EPYC, Intel Xeon).", "a search for single sites' forms with the learned potential PET-MAD-S 1.6, which only proposes structures, 2 runs (120 atoms): 115 to 216 s each on 4 vCPUs (AMD EPYC).", "r²SCAN relaxations of one site, in our DFT code, 2 runs (120 atoms): 68 to 143 s each on 8 vCPUs (AMD EPYC 9755).", "a search for forms and paths with the learned potential PET-MAD-S 1.6, which only proposes structures (121 atoms): 1,571 s on 8 vCPUs (Intel Xeon).", "a stretch of the search for the lowest path, which is many r²SCAN relaxations and elastic bands, in our DFT code (121 atoms): 171 s on one H100."]}